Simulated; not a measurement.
{"property": "XPS core-level shifts at a defect", "host": "zinc-blende GaAs", "formula": "GaAs", "space_group": "F-43m", "defect": "Cl on a site of As", "symbol": "Cl_As(0)", "charge": 0, "series": ["Core-level shifts of Cl in zinc-blende GaAs", "Core-level shifts of the host's atoms around a guest on a site of As in zinc-blende GaAs"], "method": "Every value is calculated by DFT, and not measured, in the plane-wave PAW program VASP 6.6.1. The cell has 216 sites, on a lattice from r²SCAN in our DFT code, with one mean-value k-point, a cutoff of 410 eV, a finer grid for the density than usual and the PAW files As_GW, Cl_GW and Ga_GW. The Ga that gets a hole has Ga_d_GW instead, whose d shell is in the valence, both with the hole and without, but not in the relaxation or the table of atoms. The start is the lowest state of this charge in an earlier search of many sites, shapes and spins, in r²SCAN and HSE06. Its relaxation is in the meta-GGA r²SCAN, as a closed shell. That state's bonds, charges and core levels are used to choose at most three atoms, within 5.5 Å of the defect. On that structure, r²SCAN, the screened hybrid HSE06 and the GGA PBEsol give each one's binding energy as the difference of two total energies (ΔSCF), without and with a whole core hole. Its electron leaves the cell, the valence electrons relax, and the atoms and the other core electrons are held. The hole has no spin, and there is no spin–orbit coupling. Such an energy holds a constant of the PAW file, so only its shift is given, from a reference in the same supercell. Our own code aligns each cell with the perfect one by its far atoms' core levels, and takes out the potential of a charged defect's images, as Kumagai and Oba's point charges (Phys. Rev. B 89, 195205) in the crystal's calculated static permittivity. Bader charges are from critic2, with the smooth valence density summed in the whole density's basins, so they can differ from all-electron ones. The warm-ups start from neutral atoms' density, which in a charged cell draws a harmless warning from VASP's mixer (BRMIX).", "definitions": "A positive shift is to a higher binding energy. It's that between two peaks of one sample, with one Fermi level, in the limit of few defects. A defect that moves the Fermi level also moves all the peaks together, which isn't counted. A charged defect's own potential is counted, with no screening by free carriers or by a nearby defect of the other sign. The initial-state part is from the Kohn–Sham core level in the ground state, and the screening part is the rest, which is negative where the electrons screen the hole better than at the reference. The final state is the one that an SCF with a closed shell reached, and there are no satellites, widths or intensities. Few atoms lie beside a dilute defect, so a shift doesn't show that its peak could be seen. A small v is a vacancy.", "lab_check": "This method missed its lab check, whose mark was a mean miss of 25%. On 36 shifts of a host's atom with one or two known bonds changed, r²SCAN's mean miss was 0.63 eV, or 56% of the measured shifts' mean size (59% in HSE06 and 52% in PBEsol). Of the 34 that were measured at 0.3 eV or more, it gave 33 the right sign and 1 almost no shift, but it gave the smaller shift of Si–H in silicon the wrong sign. All are lines of O, C, Si, Ge or As, so no metal's line was checked, and none was measured at a lone defect in a bulk crystal. They are of the same bond at a surface, at an interface or in a film, where its strain, screening and charge differ. Our shift was too large in 13 of the 14 where our defect was charged (mostly O–H), and too small in 15 of the 22 where it was neutral. On 6 shifts between two forms of a guest, mostly in heavily doped or implanted samples, r²SCAN's mean miss was 2.55 eV (89%), with every sign right. Most of that miss is from two shifts in SiO₂ between forms of opposite charge, which it made about 2.5 times too large.", "known_error": "In our tests in r²SCAN, a cell about twice as large moved 35 shifts at 16 charged defects by a mean 0.02 eV (1.5% of their mean size) and at most 0.08, and 12 shifts at 6 neutral ones by a mean 0.04 eV (6%) and at most 0.15, at a deep defect in silicon. A cutoff of 600 eV with harder PAW files for the light elements moved 20 shifts by a mean 0.01 eV (0.7%). Like atoms' core levels in the perfect cells differ by up to 0.04 eV, and mostly by under 0.01, so a shift of under 0.1 eV means little. Searching 47 defects again, with three times the random moves, found a state that was over 0.1 eV lower at 5 of their 154 stable charges (3%), all in oxides.", "notes": ["With one k-point, atoms that should be alike beside a deep defect in silicon can differ in their places and shifts, and the most shifted of them is the one given. This host's narrow gap probably gives it the same error.", "This PAW file for As freezes the shallow 3d shell that holds the hole, which can put its shifts off, above all beside O or F. "], "lines": [{"line": "Cl 2p", "atom": "Cl1", "which": "the defect's own Cl", "neighbours_in_r²SCAN": "4 Ga at 2.41 to 2.98 Å", "Bader_charge_in_r²SCAN_e": -0.66, "against": "the line of Cl_As(+2) in the same crystal", "shift_eV": {"r²SCAN": -0.91, "HSE06": -0.93, "PBEsol": -0.81}, "agreement_between_methods": "The three methods agree on the sign. They span 0.12 eV, or 14% of their mean size.", "parts_in_r²SCAN_eV": {"initial_state": -1.08, "screening": 0.17}, "alignment_and_images_included_in_r²SCAN_eV": -0.33, "reference_sites_in_r²SCAN": [{"neighbours": "4 Ga at 2.66 to 2.77 Å", "Bader_charge_e": -0.65}]}, {"line": "Ga 2p", "atom": "Ga2", "which": "the Ga whose bonds the defect changes most, or one of several such, which is on or near a site of its own, 2.4 Å from the nearest part of the defect", "neighbours_in_r²SCAN": "3 As at 2.40 to 2.44 Å and 1 Cl at 2.41 Å", "Bader_charge_in_r²SCAN_e": 0.76, "against": "the line of Ga in the perfect crystal", "shift_eV": {"r²SCAN": 0.5, "HSE06": 0.51, "PBEsol": 0.42}, "agreement_between_methods": "The three methods agree on the sign. They span 0.09 eV, or 19% of their mean size.", "parts_in_r²SCAN_eV": {"initial_state": 0.4, "screening": 0.1}, "alignment_and_images_included_in_r²SCAN_eV": 0.0, "reference_sites_in_r²SCAN": [{"neighbours": "4 As at 2.45 Å", "Bader_charge_e": 0.67}]}, {"line": "As 3d", "atom": "As10", "which": "the As whose bonds the defect changes most, or one of several such, which is on or near a site of its own, 3.8 Å from the nearest part of the defect", "neighbours_in_r²SCAN": "4 Ga at 2.46 to 2.79 Å", "Bader_charge_in_r²SCAN_e": -0.63, "against": "the line of As in the perfect crystal", "shift_eV": {"r²SCAN": -0.15, "HSE06": -0.14, "PBEsol": -0.13}, "agreement_between_methods": "The three methods agree on the sign. They span 0.02 eV, or 14% of their mean size.", "parts_in_r²SCAN_eV": {"initial_state": -0.05, "screening": -0.1}, "alignment_and_images_included_in_r²SCAN_eV": 0.0, "reference_sites_in_r²SCAN": [{"neighbours": "4 Ga at 2.45 Å", "Bader_charge_e": -0.67}]}], "structure_in_r²SCAN": {"shape": "One Cl lies 0.98 Å from a 4-fold site of As, with 4 Ga at 2.41 to 2.98 Å. Of the host's other atoms, these have drawn together: Ga–Ga from 4.01 to 2.70 Å.", "largest_force_eV_per_Å": 0.02, "triplet_above_the_closed_shell_at_this_structure_and_k_point_eV": 1.5, "nearest_and_most_shifted_atoms": {"columns": "atom, x, y and z (Å from the defect's middle), Bader charge (e), and initial-state shift (eV; As 3d, Cl 2p and Ga 2p) from its own site in the perfect crystal, or for one of the defect's own atoms from its reference. The initial-state shifts of Ga are rough here, with the d shell frozen, which has moved them by up to 0.6 eV, or more than their size", "rows": ["Cl1 0.000 0.000 0.000 -0.66 -1.08", "Ga2 0.782 -1.610 1.612 +0.76 +0.45", "Ga3 0.786 1.611 -1.610 +0.76 +0.43", "Ga4 -2.656 -0.953 -0.949 +0.54 +0.20", "Ga5 -2.656 0.954 0.958 +0.54 +0.20", "As6 1.964 -0.022 -2.920 -0.65 +0.05", "As7 1.964 2.922 0.023 -0.65 +0.05", "As8 1.963 -2.924 -0.018 -0.65 +0.05", "As9 1.963 0.019 2.926 -0.65 +0.05", "As10 -1.107 -2.591 -2.589 -0.63 -0.05", "As11 -1.107 2.591 2.593 -0.63 -0.05", "Ga12 3.324 -1.416 -1.411 +0.67 +0.07", "Ga13 3.324 1.412 1.418 +0.67 +0.07", "As14 -0.976 2.810 -2.808 -0.67 +0.15", "As15 -0.978 -2.810 2.812 -0.67 +0.16", "Ga16 0.371 -1.429 -4.175 +0.66 +0.03", "As17 -3.878 0.044 -2.843 -0.67 -0.11", "As18 -3.878 2.845 -0.041 -0.67 -0.11"]}, "references": {"Cl_As(+2)": "One Cl lies on a 4-fold site of As, with 4 Ga at 2.66 to 2.77 Å."}, "primitive_cell_Å": ["2.8340 -2.8341 0.0000", "-2.8340 0.0000 -2.8340", "2.8340 2.8341 0.0000"], "supercell_matrix": [[3, 6, 3], [3, 0, 3], [3, 0, -3]], "nearest_image_Å": 17}, "run_times": ["r²SCAN relaxation in VASP, with core levels and a triplet's single point, 2 runs (216 atoms): 1,319 to 1,965 s each on 16 vCPUs (AMD EPYC).", "r²SCAN relaxation of the perfect cell in VASP, with core levels (216 atoms): 655 s on 16 vCPUs (AMD EPYC).", "r²SCAN single point in VASP, and its Bader charges in critic2, 3 runs (216 atoms): 901 to 1,095 s each on 16 vCPUs (AMD EPYC, Intel Xeon).", "r²SCAN single points without a core hole and with each, in VASP, from a semilocal warm-up, 5 runs (216 atoms): 730 to 1,547 s each on 16 vCPUs (AMD EPYC, Intel Xeon).", "HSE06 single point without a core hole, in VASP, from a semilocal warm-up, 5 runs (216 atoms): 1,531 to 2,602 s each on 16 vCPUs (AMD EPYC).", "HSE06 single point with a core hole, in VASP, from a semilocal warm-up, 6 runs (216 atoms): 1,567 to 2,608 s each on 16 vCPUs (AMD EPYC, Intel Xeon).", "PBEsol single points without a core hole and with each, in VASP, from a semilocal warm-up, 5 runs (216 atoms): 331 to 767 s each on 16 vCPUs (AMD EPYC).", "PBEsol single point without a core hole, in VASP, from a semilocal warm-up (216 atoms): 140 s on 16 vCPUs (Intel Xeon)."]}